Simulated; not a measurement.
{"material": "amorphous SiO₂/largely crystalline HfO₂ with an oxide layer of 75% Ga and 25% La", "family": "dipole layers between amorphous silica and largely crystalline hafnia", "design": {"dopant": "Ga", "codopant": "La", "share": 25}, "added_cations_1e14_per_cm2": {"Ga": 5.44, "La": 1.81}, "method": "Learned potentials made this structure. NEP89 quenched the two films, and PET-MAD relaxed them, and then, with every mass set to 25 u, melted the middle of the stack at 5000 K, held it at 3200 K for 4.5 ps, cooled it to 1400 K in 9 ps and then to 100 K, and relaxed it. r²SCAN at 500 eV (PAW, Γ point, dipole correction) then relaxed it for up to 12 steps, towards 0.12 eV/Å. Atoms tagged 0 stayed where the potentials put them, and those tagged 2 moved as one body. The undoped stacks' and crystalline oxides' values were calculated beforehand in the DFT code, with the same PAW files. A threshold shift is the vacuum step of a blank, which is the same stack with a layer of HfO₂, less this stack's.", "check_against_measurements": "This method missed its check: for six elements, differences between mean shifts were 0.32 V off, where 0.25 was allowed and predicting no change gives 0.44. That supports a large change's direction, and not its size. The other quantities are unchecked. No measured shift was compared for Ga.", "limits": "There is no silicon channel, gate metal or fixed charge, and the layer was put at the interface by hand. The potentials have no explicit long-range electrostatics. PET-MAD's energies favour large dipoles more than r²SCAN's do, so it probably exaggerates differences between layers. The slab's free faces can set its gap. The melt's height is fixed by an assumed volume for each oxide, which the added thickness mostly repeats.", "note": "This is one small glass. Its step scatters from glass to glass by 0.6 to 1.2 V, depending on the layer, so only the mean of many is a prediction. A state's shares are as the DFT code divides it among the atoms, and another division would give other shares.", "zero_of_the_shifts": "The blank only adds HfO₂ to HfO₂, which should shift nothing, yet its vacuum step lies 0.26 ± 0.05 V from that of the stack with no layer, for an unknown cause. So the zero of these shifts is unsure by about that much, and those from the blank were mostly more negative than the measured ones. This layer's mean shift is negative from the blank and positive from the stack with no layer, so the calculation doesn't show which way it moves a threshold.", "threshold_shift_of_all_cells_V": {"mean": -0.151, "standard_error": 0.07, "cells": 128, "mean_from_the_stack_with_no_layer": 0.114}, "r2SCAN": {"vacuum_step_hafnia_less_silica_eV": -0.926, "slab_gap_eV": 3.531, "highest_filled_state_shares": {"Si": 0.0, "O": 0.93, "Hf": 0.06, "La": 0.0, "Ga": 0.0}, "lowest_empty_state_shares": {"Si": 0.04, "O": 0.52, "Hf": 0.12, "La": 0.03, "Ga": 0.28}, "threshold_shift_V": 0.305, "largest_force_left_eV_per_angstrom": 0.076, "dopants": {"Ga": {"effective_coordination_number": 4.2, "oxygen_bond_angstrom": 1.878, "share_of_its_oxygens_on_Si": 0.43, "share_of_its_oxygens_on_Hf": 0.61}, "La": {"effective_coordination_number": 5.92, "oxygen_bond_angstrom": 2.505, "share_of_its_oxygens_on_Si": 0.31, "share_of_its_oxygens_on_Hf": 0.69}}, "Si_O_Si_bridges": 43, "oxygens_on_one_Si": 11, "O_O_bonds": 0}, "structure_from_the_learned_potentials": {"cell_angstrom": [10.5, 10.5, 29.0], "elements": "Si O O Si Si O O O O Si O O O Si O Si O Si O O O O Si O Si Si Si Si O O Si O O O Si Si Si Si O O O O Si O O O Si O O O O O O O O Si O O O O O O O O O Si O Si O Si O Si O O O Hf O O Hf O Hf Hf Hf O O Hf Hf O Hf O O O Hf O Hf O O O O O Hf Hf O O Hf O Hf O O O O O O Hf Hf O O Hf O O O O O Hf O Hf O O O Hf O Hf O O O Hf Hf O O Hf O O O O La Ga O Ga Ga O Ga O La O O O O O O O O Ga Ga O", "tags": "01111010111010101101110001110011001101001000010100111111110111100010000121221121212121122221121111212221221111211112212212112222221221121211212111111111111111111111", "positions_angstrom": [[6.169, 8.598, 8.53], [0.364, 0.479, 12.043], [9.795, 3.135, 9.887], [9.291, 0.601, 11.693], [9.468, 2.758, 13.508], [3.147, 6.063, 6.771], [3.487, 5.53, 10.64], [7.966, 6.501, 6.028], [5.381, 8.115, 9.92], [8.547, 8.274, 12.206], [10.204, 5.904, 15.087], [3.481, 0.656, 8.191], [0.15, 3.302, 12.505], [1.668, 5.991, 7.461], [6.914, 7.93, 12.194], [1.436, 3.488, 6.162], [1.85, 7.274, 11.623], [1.964, 0.535, 12.279], [7.749, 8.847, 8.722], [2.468, 8.554, 16.518], [4.967, 1.216, 10.21], [4.365, 7.716, 12.449], [9.06, 3.06, 6.508], [9.16, 4.525, 7.152], [2.323, 1.757, 8.378], [10.205, 4.126, 11.127], [4.303, 4.908, 11.873], [2.013, 6.147, 10.467], [2.502, 4.258, 5.149], [5.231, 5.897, 5.371], [8.427, 7.552, 9.463], [9.12, 5.167, 11.716], [0.892, 1.212, 8.9], [1.892, 6.64, 8.941], [6.066, 7.081, 11.01], [3.121, 4.471, 14.769], [6.396, 6.218, 6.515], [2.828, 8.285, 12.468], [6.425, 4.864, 7.452], [9.197, 1.808, 7.541], [9.286, 7.471, 13.367], [5.918, 7.503, 7.371], [6.14, 3.351, 6.875], [2.119, 2.193, 6.826], [5.834, 2.175, 7.945], [3.053, 2.867, 9.34], [3.899, 4.96, 5.798], [2.681, 9.718, 11.7], [10.445, 3.09, 5.567], [4.702, 3.563, 6.126], [3.386, 4.884, 13.232], [2.615, 1.784, 11.538], [0.984, 4.944, 10.646], [2.465, 5.712, 15.606], [5.702, 5.709, 11.827], [3.85, 2.309, 10.666], [4.664, 3.383, 11.527], [9.101, 0.694, 10.08], [7.493, 2.953, 5.993], [4.689, 3.148, 17.791], [7.279, 6.563, 10.032], [9.251, 8.07, 10.758], [10.0, 3.375, 17.2], [9.209, 6.753, 8.359], [0.376, 6.528, 6.54], [5.028, 0.92, 8.609], [8.559, 9.871, 12.491], [9.854, 1.72, 9.023], [5.696, 10.062, 8.109], [9.309, 6.097, 6.91], [1.32, 4.409, 7.522], [5.042, 2.714, 16.221], [7.36, 10.178, 22.033], [5.424, 9.698, 16.634], [2.107, 2.443, 23.799], [5.611, 3.814, 22.324], [1.784, 0.328, 16.324], [0.229, 8.737, 18.112], [3.862, 6.398, 23.426], [2.019, 8.833, 20.133], [2.11, 3.813, 22.326], [5.387, 9.972, 18.692], [9.11, 9.064, 22.326], [5.812, 1.157, 19.721], [5.613, 5.253, 23.85], [7.482, 2.365, 19.704], [0.286, 7.239, 19.631], [7.359, 7.652, 21.842], [0.362, 6.4, 23.426], [0.358, 7.652, 21.842], [9.11, 7.694, 23.8], [5.668, 8.826, 20.278], [2.051, 9.781, 18.274], [5.612, 0.003, 23.849], [3.535, 10.041, 15.245], [7.347, 3.873, 18.242], [0.649, 6.285, 17.697], [9.159, 3.578, 20.207], [2.108, 7.693, 23.802], [9.021, 1.063, 20.028], [2.11, 9.064, 22.328], [7.362, 6.399, 23.426], [3.855, 7.652, 21.843], [3.535, 0.63, 18.758], [0.361, 1.15, 23.424], [0.36, 10.177, 22.036], [0.184, 2.355, 19.786], [9.008, 6.36, 19.642], [3.892, 8.576, 18.445], [1.984, 6.215, 20.042], [0.357, 2.401, 21.84], [2.382, 8.573, 14.003], [2.119, 3.08, 19.977], [0.606, 4.871, 16.443], [7.425, 7.526, 19.706], [9.11, 0.002, 23.85], [3.854, 2.401, 21.84], [5.701, 5.038, 18.512], [0.362, 4.928, 22.037], [2.111, 0.002, 23.85], [0.606, 0.732, 18.693], [5.608, 2.444, 23.795], [5.628, 6.28, 20.049], [3.669, 7.165, 19.854], [2.113, 5.251, 23.851], [3.861, 1.15, 23.424], [9.108, 2.444, 23.796], [3.861, 4.928, 22.036], [5.608, 7.694, 23.798], [9.111, 3.815, 22.324], [4.854, 7.302, 15.453], [7.361, 1.151, 23.423], [3.86, 10.177, 22.036], [7.976, 1.316, 17.784], [7.323, 9.126, 18.312], [5.61, 9.065, 22.325], [4.011, 2.344, 19.66], [7.356, 2.404, 21.839], [5.572, 3.656, 20.172], [9.187, 10.163, 18.47], [9.112, 5.253, 23.85], [9.112, 8.856, 20.158], [7.362, 4.93, 22.034], [9.153, 9.835, 16.316], [0.179, 8.28, 15.657], [3.436, 6.979, 16.586], [7.158, 8.3, 14.914], [1.286, 1.646, 15.192], [5.577, 8.166, 13.816], [10.033, 1.785, 14.682], [9.251, 5.607, 13.504], [1.885, 3.428, 15.195], [7.298, 0.164, 15.226], [8.564, 1.822, 12.51], [4.266, 1.404, 15.765], [6.746, 6.65, 17.736], [6.65, 2.563, 15.872], [3.941, 5.951, 18.024], [5.108, 9.941, 14.0], [4.535, 4.019, 15.376], [8.65, 3.969, 14.196], [8.216, 2.958, 16.901], [6.312, 7.939, 16.517], [2.29, 0.761, 13.864]]}, "structure_after_r2SCAN": {"cell_angstrom": [10.5, 10.5, 29.0], "elements": "Si O O Si Si O O O O Si O O O Si O Si O Si O O O O Si O Si Si Si Si O O Si O O O Si Si Si Si O O O O Si O O O Si O O O O O O O O Si O O O O O O O O O Si O Si O Si O Si O O O Hf O O Hf O Hf Hf Hf O O Hf Hf O Hf O O O Hf O Hf O O O O O Hf Hf O O Hf O Hf O O O O O O Hf Hf O O Hf O O O O O Hf O Hf O O O Hf O Hf O O O Hf Hf O O Hf O O O O La Ga O Ga Ga O Ga O La O O O O O O O O Ga Ga O", "tags": "01111010111010101101110001110011001101001000010100111111110111100010000121221121212121122221121111212221221111211112212212112222221221121211212111111111111111111111", "positions_angstrom": [[6.169, 8.598, 8.53], [0.447, 0.43, 11.975], [9.871, 3.152, 9.854], [9.367, 0.589, 11.691], [9.609, 2.769, 13.492], [3.147, 6.063, 6.771], [3.676, 5.544, 10.508], [7.966, 6.501, 6.028], [5.379, 8.156, 9.907], [8.669, 8.254, 12.18], [10.475, 5.872, 14.971], [3.481, 0.656, 8.191], [0.266, 3.247, 12.45], [1.668, 5.991, 7.461], [7.045, 7.919, 12.198], [1.436, 3.488, 6.162], [2.061, 7.248, 11.573], [2.05, 0.508, 12.197], [7.749, 8.847, 8.722], [2.764, 8.589, 16.37], [4.978, 1.183, 10.206], [4.628, 7.778, 12.254], [9.06, 3.06, 6.508], [9.16, 4.525, 7.152], [2.323, 1.757, 8.378], [10.355, 4.109, 11.087], [4.431, 4.894, 11.782], [2.167, 6.109, 10.428], [2.502, 4.258, 5.149], [5.231, 5.897, 5.371], [8.414, 7.547, 9.463], [9.295, 5.168, 11.674], [0.892, 1.212, 8.9], [1.892, 6.64, 8.941], [6.009, 7.155, 11.073], [3.303, 4.48, 14.624], [6.396, 6.218, 6.515], [3.06, 8.3, 12.328], [6.425, 4.864, 7.452], [9.197, 1.808, 7.541], [9.47, 7.462, 13.304], [5.918, 7.503, 7.371], [6.14, 3.351, 6.875], [2.119, 2.193, 6.826], [5.834, 2.175, 7.945], [3.086, 2.871, 9.313], [3.899, 4.96, 5.798], [2.795, 9.724, 11.577], [10.445, 3.09, 5.567], [4.702, 3.563, 6.126], [3.425, 4.907, 13.075], [2.653, 1.809, 11.51], [1.196, 4.867, 10.671], [2.713, 5.726, 15.5], [5.809, 5.697, 11.853], [3.891, 2.31, 10.634], [4.757, 3.364, 11.458], [9.1, 0.722, 10.096], [7.493, 2.953, 5.993], [4.929, 3.24, 17.56], [7.244, 6.618, 10.058], [9.311, 8.069, 10.71], [10.299, 3.391, 17.165], [9.209, 6.753, 8.359], [0.376, 6.528, 6.54], [5.028, 0.92, 8.609], [8.665, 9.851, 12.486], [9.854, 1.72, 9.023], [5.696, 10.062, 8.109], [9.309, 6.097, 6.91], [1.32, 4.409, 7.522], [5.28, 2.779, 15.998], [7.619, 10.289, 21.826], [5.618, 9.79, 16.453], [2.365, 2.554, 23.591], [5.869, 3.925, 22.116], [2.06, 0.379, 16.242], [0.508, 8.806, 17.945], [4.121, 6.509, 23.219], [2.272, 8.906, 19.964], [2.369, 3.924, 22.118], [5.632, 10.082, 18.504], [9.368, 9.175, 22.119], [6.073, 1.272, 19.503], [5.871, 5.363, 23.642], [7.741, 2.465, 19.504], [0.558, 7.328, 19.465], [7.617, 7.763, 21.634], [0.621, 6.51, 23.219], [0.616, 7.762, 21.634], [9.368, 7.805, 23.592], [5.982, 8.949, 20.072], [2.322, 9.852, 18.116], [5.87, 0.114, 23.641], [3.809, 10.096, 15.11], [7.606, 3.932, 18.007], [0.883, 6.37, 17.522], [9.401, 3.679, 20.014], [2.366, 7.804, 23.594], [9.267, 1.179, 19.787], [2.368, 9.174, 22.12], [7.62, 6.51, 23.218], [4.113, 7.762, 21.635], [3.793, 0.721, 18.588], [0.619, 1.261, 23.216], [0.619, 10.288, 21.828], [0.434, 2.478, 19.545], [9.281, 6.46, 19.497], [4.164, 8.668, 18.308], [2.251, 6.292, 19.84], [0.615, 2.512, 21.632], [2.709, 8.542, 13.881], [2.374, 3.182, 19.749], [0.875, 4.891, 16.357], [7.687, 7.603, 19.511], [9.369, 0.113, 23.642], [4.112, 2.512, 21.633], [5.974, 5.118, 18.31], [0.62, 5.039, 21.829], [2.369, 0.112, 23.643], [0.871, 0.787, 18.559], [5.866, 2.555, 23.587], [5.906, 6.37, 19.853], [3.941, 7.233, 19.671], [2.372, 5.362, 23.644], [4.119, 1.261, 23.217], [9.366, 2.555, 23.588], [4.119, 5.038, 21.828], [5.866, 7.805, 23.59], [9.369, 3.926, 22.116], [5.191, 7.327, 15.322], [7.62, 1.262, 23.215], [4.118, 10.288, 21.829], [8.234, 1.355, 17.525], [7.562, 9.155, 18.02], [5.868, 9.176, 22.118], [4.266, 2.449, 19.447], [7.614, 2.514, 21.632], [5.826, 3.763, 19.957], [9.476, 10.248, 18.264], [9.37, 5.364, 23.642], [9.336, 8.976, 19.942], [7.62, 5.041, 21.826], [9.498, 9.889, 16.131], [0.466, 8.262, 15.544], [3.728, 7.023, 16.385], [7.437, 8.431, 14.825], [1.471, 1.656, 15.125], [5.839, 8.228, 13.753], [10.187, 1.841, 14.693], [9.451, 5.612, 13.45], [2.096, 3.433, 15.089], [7.627, 0.252, 15.064], [8.666, 1.785, 12.578], [4.465, 1.492, 15.55], [7.063, 6.677, 17.554], [6.882, 2.609, 15.677], [4.219, 6.027, 17.842], [5.314, 9.982, 13.816], [4.772, 4.063, 15.114], [8.816, 3.993, 14.182], [8.495, 3.014, 16.688], [6.634, 8.07, 16.439], [2.37, 0.702, 13.777]]}, "run_times": ["melt and quench of 2 cells with the learned potential PET-MAD, 64 runs (164 atoms): 2,254 to 5,695 s each on 4 vCPUs (AMD EPYC, Intel Xeon).", "r²SCAN relaxation, 128 runs (164 atoms): 129 to 1,368 s each on 16 vCPUs (AMD EPYC, Intel Xeon).", "HSE06 single point, 4 runs (164 atoms): 398 to 776 s each on 16 vCPUs (AMD EPYC)."]}